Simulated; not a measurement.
{"formula": "Sr3Cu4Ga2", "space_group": "C2/m", "property": "optical response and colour of a metal", "method": {"name": "r²SCAN", "program": "dft", "known_error": "In our tests on 21 metals, its reflectance near 633 nm missed the measured one by 4 percentage points in the median, but by 19 to 28 in copper, TiN and AuAl₂, and in an earlier test by 38 in VN."}, "notes": ["The spectrum is that of independent particles, without local fields or spin–orbit coupling. The free electrons' damping isn't calculated, but taken as 0.1 eV. The transitions between bands are smeared by 0.1 eV, and their lifetimes, which would smooth peaks and dips, are left out.", "A reflectance is a flat surface's at normal incidence, and the colour is that of its mirror reflection in daylight. They and ε are means over polarisations. The film is free-standing and has that mean ε, and the sunlight is AM1.5G. The sphere is far smaller than the wavelength, and a value for a range is a mean over photon energy.", "r²SCAN puts the filled d bands of Cu too high, so any transitions from them begin too low, in a true metal by some tenths of an eV.", "The lowest plasmon is taken as the first energy at which ε₁ rises through zero with an ε₂ under 2, or under 5 if that zero is sharp. The strongest peak of energy loss can lie far higher."], "structure": {"cell": {"a": 11.138, "b": 4.334, "c": 8.461, "beta": 102.55}, "sites": [["Sr", "2a", 0, 0, 0], ["Sr", "4i", 0.3764, 0, 0.6161], ["Cu", "4i", 0.0865, 0, 0.6446], ["Cu", "4i", 0.2487, 0, 0.9179], ["Ga", "4i", 0.326, 0, 0.2135]], "relaxed_in": "r²SCAN", "starting_structure": "a calculated one from the Alexandria database"}, "values": {"unscreened_plasma_energy_of_free_electrons_eV": 3.44, "least_unscreened_plasma_energy_over_polarisations_eV": 1.82, "polarisation_of_plasmon_and_onset": "in the direction in which the crystal conducts best", "lowest_plasmon_eV": 3.18, "interband_onset_eV": null, "width_of_clear_window_above_plasmon_eV": 0.0, "reflectance_percent": {"450 nm": 57, "550 nm": 63, "633 nm": 63, "650 nm": 63}, "permittivity_at_633_nm": {"ε1": -9.4, "ε2": 14}, "interband_ε2": {"0.5 eV": 64, "0.75 eV": 41, "1 eV": 35, "1.25 eV": 29, "1.5 eV": 19, "2 eV": 13, "3 eV": 4.6, "5 eV": 4.9}, "plasmonic_quality_−ε1/ε2_at_633_nm": 0.67, "colour_CIELAB": {"L*": 83, "a*": -2, "b*": 5, "C*": 6}, "sunlight_absorbed_by_an_opaque_piece_percent": 37, "daylight_through_a_10_nm_film_percent": 37, "width_of_hyperbolic_range_eV": 0.0, "absorption_of_a_small_sphere_in_water_um2_per_um3": {"400 to 700 nm": 31, "700 to 1350 nm": 5.0}, "mean_interband_ε2_from_800_to_2500_nm": 35}, "ground_state": {"method": "r²SCAN", "program": "dft", "energy_above_hull_meV_per_atom": 17, "magnetic_order": "none"}, "notes_on_the_results": {"notes": ["The free electrons' plasma energy is 3.44 eV (4.7 along b, 3.2 at 36° from c and 1.8 at 23° from a). The plasmon is given for light polarised in the direction in which the crystal conducts best. With the transitions between bands, the lowest plasmon lies at 3.18 eV, where that polarisation's ε₁ rises through zero and ε₂, with the free electrons' part, is 3.4. With such a loss a zero counts only if its width is under a fifth of its energy, and this one's width is 0.55 eV.", "Up to 8 eV, the mean ε₂ of the transitions between bands has a local peak of 6.4 at 3.9 eV. For light polarised in the direction in which the crystal conducts best, the ε₂ of the transitions between bands is already over 1 at 0.3 eV, the lowest energy that is looked at, so no onset is given. It is over 1 at the plasmon, so no clear window, in which it would stay under 1, opens there.", "At 633 nm, by axis, ε is −18 + 18i at 32° from c, −10 + 10i along b and 0.24 + 14i at 20° from a. Depending on the polarisation, the reflectance runs from 47 to 75%, a contrast of 27 points by the unrounded values.", "Between 0.5 and 5 eV, a small sphere of it in water absorbs with its most prominent peak at 2.97 eV, where its cross-section for each volume is 62 μm² per μm³ and ε is −2.2 + 3.4i for the polarisation that absorbs most. By 5 eV that cross-section has risen further, to 96. The sphere's plasmon needs ε₁ near −3.5 and a small ε₂.", "From 0.3 eV, the lowest energy that is looked at, to 2.38 eV, ε₁ is negative for one polarisation and positive for another, and that is the widest of several such stretches. But to count as hyperbolic it has to be larger in size than ε₂ in both, and no such range is 0.05 eV wide. Within that stretch it comes nearest at 0.76 eV, where ε is −47 + 51i along b and 14 + 23i at 31° from a."]}, "run_times": {"this_property": ["r²SCAN single point with independent-particle optics (9 atoms, 300 k-points, 139 bands, k·p interpolation between the k-points): 2.7 min on 4 vCPUs (AMD EPYC)."]}}